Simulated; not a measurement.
{"formula": "La2CoRhGe4", "space_group": "Amm2", "property": "magnetic ground state among collinear orders", "method": {"name": "r²SCAN", "program": "dft", "known_error": "On metals of V to Ni other than oxides and halides in our tests, it told rightly whether a magnet has a net moment or is an antiferromagnet in 82 of 96, made strong magnets' net moments 14% too large on average, and gave moments to 13 of 22 that have no magnetic order. Its competing phases and elements may have used any of our builds. Put on one zero, their energies agreed within 0.13 meV per atom in nine of ten, but about one magnetic run in fifty ended in another state."}, "notes": ["The moments are spins alone, and a site's is that within a sphere whose radius is about 0.4 of its atom's shortest bond.", "Plain r²SCAN's moments in the antiferromagnetic metals that we tested were about right where the measured ones are large, but 1 to 2 μB too high where those are about 2 μB or less. Plain r²SCAN also gives moments, small or large, to many metals that have no magnetic order."], "caution": "Some of these results are doubtful; see the notes after them.", "structure": {"cell": {"a": 4.285, "b": 4.356, "c": 17.152}, "sites": [["La", "2a", 0, 0, 0], ["La", "2b", 0.5, 0, 0.2173], ["Co", "2a", 0, 0, 0.7885], ["Rh", "2b", 0.5, 0, 0.4263], ["Ge", "2a", 0, 0, 0.3533], ["Ge", "2a", 0, 0, 0.6534], ["Ge", "2b", 0.5, 0, 0.5678], ["Ge", "2b", 0.5, 0, 0.8534]], "relaxed_in": "r²SCAN", "starting_structure": "a calculated one from the Open Quantum Materials Database"}, "values": {"magnetic_order": "antiferromagnetic", "kind_of_order_is_decided_in_this_method": true, "net_moment_μB_per_formula_unit": 0.0, "site_moments_μB": {"Co": [0.95, -0.95]}, "list_of_orders": [{"order": "the ground state's order (spins opposed in all of the Co–Co pairs at 4.29 Å)", "energy_meV_per_magnetic_atom": -7.8}, {"order": "no moments", "energy_meV_per_magnetic_atom": 0}]}, "ground_state": {"method": "r²SCAN", "program": "dft", "energy_above_hull_meV_per_atom": 0}, "notes_on_the_results": {"notes": ["By their coarse meshes of k-points, the list's energies can be several meV off.", "Spins are opposed in all of the Co–Co pairs at 4.28 Å and in all at 4.36 Å. The spins form alternating (111) layers, 3.0 Å apart. Only some starts reach its moments, and DFT often gives such a metal moments that the real one lacks, so this one's may not be real.", "This is the lowest state found from nine collinear starts. The list's distances and energies, per Co, are from rougher runs with fewer k-points, on the structure relaxed from parallel spins. With the two compared states relaxed and with the full k-points, this state lies 14.5 meV per Co below the state without moments."]}}